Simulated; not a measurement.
{"formula": "Pr3Rh4Sn13", "space_group": "Pm-3n", "property": "Mössbauer parameters", "of": {"nucleus": "119Sn"}, "method": {"name": "r²SCAN", "program": "our DFT code", "known_error": "In our tests its isomer shifts missed 27 measured ones by 0.12 mm/s on average, and its splittings were typically a quarter off, and too large for tin(II)."}, "notes": ["The parameters are for atoms at rest. Velocities are for the γ ray of 23.87 keV. The splitting has the sign of eQVzz, for the excited level's tabulated quadrupole moment Q of −132 mb (Stone, IAEA, INDC(NDS)-0833, 2021). A site's number counts its element's sites in the structure's order.", "The isomer shift is against CaSnO₃ or SnO₂, from the density at the nucleus by a straight line that is fitted to the measured shifts of 27 sites. How well it ranks similar crystals hasn't been tested. Any hyperfine field from the 4f moments of Pr is left out.", "Spin–orbit coupling is left out, which can move the gradients at and beside Sn. In our tests it moved some heavy elements' by next to nothing, and Bi's in Bi₂Se₃ by over half.", "The remaining notes are on the crystal's structure and ground state.", "Pr is calculated as trivalent, with its 4f electrons held in the core, so their moment and levels are left out. Its PAW file is pslibrary's, regenerated with an added f projector that was set by agreement with VASP.", "The ground state's values with spin–orbit coupling are our DFT code's without it, plus the changes that VASP finds in r²SCAN, since our DFT code can't add it with our PAW files that hold 4f electrons in the core."], "values": {"sites": {"Sn1": {"isomer_shift_mm_per_s": 2.66, "quadrupole_splitting_mm_per_s": 0}, "Sn2": {"isomer_shift_mm_per_s": 2.11, "quadrupole_splitting_mm_per_s": -1.8, "Vzz_1e21_V_per_m2": 20.3, "asymmetry": 0.66, "Vzz_axis": "at 90° to its shortest bond (to Rh)"}}, "mean_isomer_shift_mm_per_s": 2.15}, "structure": {"cell": {"a": 9.773}, "sites": [["Pr", "6c", 0.25, 0, 0.5], ["Rh", "8e", 0.25, 0.25, 0.25], ["Sn", "2a", 0, 0, 0], ["Sn", "24k", 0, 0.1535, 0.3057]], "relaxed_in": "r²SCAN", "starting_structure": "a calculated one from the Materials Project"}, "ground_state": {"method": "r²SCAN", "program": "our DFT code", "energy_above_hull_meV_per_atom": 0, "magnetic_order_without_4f_moments": "none"}, "notes_on_the_results": {"notes": ["By Löwdin's projections, Sn1's valence shell holds 1.64 s and 2.38 p electrons; Sn2's valence shell holds 1.45 s and 2.59 p electrons, of which the p orbital along the axis of Vzz holds 0.74 electrons, and the two across it 0.93 each on average. These counts move charge from anions to cations, so they compare only between sites with like neighbours, and to about 0.03 electron. In our tests an imbalance of under 0.2 electron followed the gradient poorly. In a few test crystals an s electron was worth about +3.6 mm/s of shift, and a p electron −0.4."]}, "run_times": {"this_property": ["Our DFT code, r²SCAN single point with electric field gradients, 2 runs (40 atoms): 20 s (108 k-points) and 24 s (54 k-points) on 16 vCPUs (Intel Xeon).", "Our DFT code, r²SCAN single point (40 atoms, 5×5×5 k-mesh): 64 s on 16 vCPUs (Intel Xeon).", "Together these used 29 vCPU-minutes."]}}